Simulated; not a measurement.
{"film": "amorphous Ga–Zn oxide (Ga:Zn = 1:1)", "defect": "one added H", "method": "Plane-wave PAW DFT in VASP 6.6.1, with the potentials In_d, Ga_d_GW, Zn, O and H, at 450 eV, in a periodic amorphous cell of about 72 metal atoms, made self-consistent at the one k-point (¼, ¼, ¼). Each run begins with a rough one in PBEsol, which in a charged cell gives a BRMIX warning, as it starts from neutral atoms. Every run is a single point at a structure that r²SCAN relaxed in our DFT code, in a cell that a learned potential had quenched. A defect's structure is a minimum from a search about one site. It needn't be the lowest there, nor its charge the stable one. The cell has one defect for about 100 O, and a uniform background cancels any charge. Its O are matched to the perfect film's by the least movement, which also names any vacant site, and a distance from the defect is from the nearest of that site and its H. r²SCAN and LAK are meta-GGAs, and HSE06 is a screened hybrid. A shift is a core electron's binding energy, as XPS sees it, less its element's mean in the perfect cell. An initial-state shift has no hole, and is that of the depth of r²SCAN's 1s level, for the metals too. A shift with the hole comes from the cost in total energy of taking an electron from one atom's O 1s, In 3d, Ga 2p or Zn 2p shell and out of the cell, while the valence electrons relax, without spin, and the atoms and the other core electrons are held. That cost less the 1s level's depth is set against its mean over eight O, or two atoms of that metal, drawn at random from the perfect cell, and the difference is added to the initial-state shift. A defect's cell is aligned with the perfect one on the levels of the half of the atoms that lie furthest from the defect. The atoms described are any hydroxyl's O, the nearest metal to any H on metal and, where electrons are trapped, the nearby metal or pair of metals whose spheres gain most s electrons in r²SCAN. Beside an H, those must also match the metals that hold the electrons in our DFT code. If that leaves no O or no metal, the most changed one is added, which is that within 4 Å whose 1s level the defect moves most, up or down. In, Ga and Zn count as bonded to O within 2.65, 2.35 and 2.5 Å, and to H within 2.45, 2.2 and 2.25, and H to O within 1.3.", "film's_making": "The film is modelled by 8 cubic, periodic and stoichiometric cells of 162 atoms, with no surface and no hydrogen of their own. A learned potential cooled each from a melt, at 10 K/ps from 1,900 to 700 K, at no pressure. r²SCAN relaxed the cells to zero pressure, though a cube keeps a shear stress of about 1 GPa, and aged them: it put a vacancy (neutral, and +2) or a proton at each O, or a hydride beside each metal atom, relaxed, undid that and relaxed again, and kept any form that was over 0.04 eV lower with no O–O or metal–metal bond. A wider search can still find lower ones. A sputtered or ALD film isn't made so, and its structure may differ.", "known_errors": "An initial-state shift can have the wrong sign beside a defect: in our first 450 or so defects, r²SCAN's hole added 0.4 to 1.0 eV at a hydroxyl, and took 0.3 to 1.0 eV from a metal with trapped electrons, 0.2 ± 0.1 from a hydride's metal and 0.1 ± 0.2 from an O beside a vacancy. Beside a charged defect that was alone, with no free carriers, the shifts would be roughly 0.2 eV higher for each positive charge and lower for each negative one, which can be 100% of them, and that isn't added. The few drawn atoms leave the zero of the shifts with a hole unsure by about 0.04 eV, or 8% of a shift of 0.5 eV. In five defects' cells, a cutoff of 600 eV or four k-points moved r²SCAN's shifts by at most 0.01 eV, or 2% of their mean size. Between gases, such shifts were within about 5% of those of PySCF with all electrons, though each metal had only two or three gases. No larger cell was tried, and no second code has repeated a film.", "lab_check": "Against hydroxyls' measured O 1s shifts in eight crystalline hydroxides and oxyhydroxides, r²SCAN's were 14% (0.16 eV) off on average, mostly too small, which passes our bar of 25%. LAK's and HSE06's were 12% off. In amorphous InGaZnO₄, ZnGa₂O₄ and ZnAl₂O₄, seven separations of O 1s from a metal's line, less the same in that metal's own oxide, were 92% (0.23 eV) off in r²SCAN, which misses that bar, though the sources themselves scatter by 0.1 to 0.3 eV. The shifts of metal–metal bonds in GaSe and InSe had the right sign and were 33% too small, but are too few for a test. No shift at a vacancy or a hydride was checked.", "series": "XPS shifts: added H atoms in amorphous Ga–Zn oxide (Ga:Zn = 1:1)", "cell": {"name": "cell 1, site 151", "atoms_with_no_defect": "Ga36 Zn36 O90", "side_Å": 12.61, "film's_density_g/cm³": 5.17}, "charge": "−1", "hydrogen_is": "H on metal", "atoms_within_4_Å_of_the_defect_or_described_below,_by_their_numbers_in_this_cell,_xyz_in_Å": "H 162: 0.00 0.00 0.00; Zn 50: 0.03 -1.17 1.17; Zn 45: 0.62 1.70 0.54; Ga 15: 1.42 -0.75 -1.79; O 151: 1.73 1.03 -1.56; O 134: -2.58 0.71 -0.23; O 158: -0.23 1.41 2.30; O 119: -0.15 -1.56 -2.27; O 152: 1.72 -0.67 2.05; O 132: 2.55 -1.38 -0.49; O 125: -1.73 -1.75 1.86; O 77: 0.08 3.14 -0.67; Ga 27: -2.33 0.92 -2.07; Zn 41: -3.05 -0.98 0.56; Ga 29: 0.58 2.35 -2.22; Zn 59: 3.18 -0.02 0.89; O 127: 0.50 -3.16 0.97; O 107: -0.78 1.40 -2.98; O 130: 2.59 2.02 1.06; Ga 24: 1.12 0.45 3.35; Ga 31: 2.25 -3.00 0.31; Zn 39: -1.96 -2.24 -2.33; O 99: -2.87 -2.57 -0.60; Ga 2: -1.84 1.68 3.05; Zn 46: -1.43 -3.70 0.30", "about_this_form": ["This form came from a search for H on metal, which usually isn't the lowest at this charge: in r²SCAN a hydroxyl beside a metal–metal bond is often lower."], "atoms": [{"line": "O 1s of atom 152", "is": "the most changed O within 4 Å", "neighbours_(and_how_many_O_each_metal_has)": "Ga at 1.82 Å (4 O), Zn at 1.97 Å (3 O), Zn at 1.98 Å (4 O)", "from_the_defect_Å": 2.76, "in_the_perfect_film": "Ga at 1.83 Å (4 O), Zn at 1.92 Å (4 O), Zn at 1.97 Å (4 O)", "moved_from_there_Å": 0.64, "initial-state_shift_in_r²SCAN_eV": -0.49, "of_which_the_change_from_the_perfect_film_eV": -0.33, "shift_with_the_hole_eV": {"r²SCAN": -0.57, "LAK": -0.6, "HSE06": -0.6}}, {"line": "Zn 2p of atom 50", "is": "the nearest metal to an H on metal", "neighbours": "O at 1.97, 1.98 and 2.06 Å; H at 1.65 Å; nearest metal Ga at 2.93 Å", "from_the_defect_Å": 1.65, "in_the_perfect_film": "O at 1.92, 1.95, 2.00 and 2.08 Å; nearest metal Zn at 2.78 Å", "moved_from_there_Å": 1.06, "initial-state_shift_in_r²SCAN_eV": 0.46, "of_which_the_change_from_the_perfect_film_eV": 0.3, "shift_with_the_hole_eV": {"r²SCAN": 0.09, "LAK": 0.1, "HSE06": 0.06}}], "other_atoms_within_4_Å": {"columns": "the atom (and its neighbours), its distance from the defect in Å, its initial-state shift in r²SCAN, and the change in that from the perfect film, in eV", "rows": ["Zn 45 (4 O and 1 H, was 4 O) 1.89 0.32 -0.03", "Ga 15 (4 O) 2.41 -0.28 -0.08", "O 151 (Ga2Zn2) 2.54 0.03 -0.26", "O 134 (Ga2Zn) 2.69 -0.19 -0.05", "O 158 (Ga2Zn) 2.71 0.08 -0.03", "O 119 (Ga2Zn) 2.76 -0.46 -0.06", "O 132 (Ga2Zn) 2.94 -0.04 -0.06", "O 125 (GaZn2) 3.09 0.14 -0.04", "O 77 (GaZn2) 3.21 -0.20 -0.06", "Ga 27 (4 O) 3.25 -0.06 0.04", "Zn 41 (4 O) 3.25 -0.03 -0.02", "Ga 29 (4 O) 3.28 0.04 -0.03", "Zn 59 (4 O) 3.30 0.04 -0.18", "O 127 (GaZn3) 3.34 0.37 0.02", "O 107 (Ga2Zn) 3.38 0.02 0.01", "O 130 (GaZn3) 3.45 0.20 0.00", "Ga 24 (4 O) 3.56 -0.39 -0.07", "Ga 31 (4 O) 3.76 0.30 -0.01", "Zn 39 (5 O) 3.78 -0.07 -0.02", "O 99 (Zn4) 3.90 0.14 0.02", "Ga 2 (4 O) 3.94 0.27 0.06", "Zn 46 (4 O) 3.98 0.08 0.10"]}, "initial-state_shifts_in_r²SCAN_of_the_cell's_90_O": {"mean_change_from_the_perfect_film_of_the_12_within_4_Å_eV": -0.07, "greatest_eV": {"here": 0.77, "at_the_same_sites_in_the_perfect_film": 0.8}, "number_over_+0.8_eV": {"here": 0, "at_the_same_sites_in_the_perfect_film": 1}}, "rough_addition_to_the_shifts_beside_the_defect_if_it_were_alone,_with_no_background_or_free_carriers,_as_a_point_charge_in_the_film's_calculated_static_permittivity_eV": -0.25, "mean_seconds_for_one_hole_on_16_vCPUs,_with_the_last_two_starting_from_r²SCAN's_orbitals": {"the start in PBEsol": 193, "r²SCAN": 230, "LAK": 295, "HSE06": 2702}, "run_times": ["r²SCAN ground state, with core levels and field gradients, in VASP, 2 runs (162 to 163 atoms): 574 to 800 s each on 16 vCPUs (AMD EPYC, Intel Xeon).", "single points with a core hole in r²SCAN, then LAK, then HSE06, in VASP, 2 runs (163 atoms): 3,003 to 3,842 s each on 16 vCPUs (Intel Xeon).", "LAK ground state, with core levels and field gradients, in VASP (163 atoms): 698 s on 16 vCPUs (AMD EPYC).", "HSE06 ground state, with core levels and field gradients, in VASP (163 atoms): 2,886 s on 16 vCPUs (Intel Xeon)."]}